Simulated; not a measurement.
{"formula": "BaNiZn4", "space_group": "Immm", "property": "Bader charges", "method": {"name": "r²SCAN, with Bader's analysis of the density", "program": "our DFT code", "known_error": "In our tests on over 100 crystals, our DFT code's and VASP's mean charges of an element differed by 0.01 e in the median, and by about 0.3 e at most, in perchlorates, where our DFT code's match a calculation with all the electrons."}, "notes": ["Sites are numbered by element in the order of the structure's list, and are given only where an element's atoms differ by 0.05 e or more.", "A Bader charge is not an oxidation state: in a salt it's usually smaller, and in an alloy it also counts how the atoms share the space.", "Our own script averages the atoms' charges, and gives any maximum of the density on a bond between two like atoms of a non-metal or metalloid to those atoms.", "Electrons between the atoms, as in an electride, count as an atom's unless the density has a maximum there."], "structure": {"cell": {"a": 4.914, "b": 6.341, "c": 16.052}, "sites": [["Ba", "4i", 0, 0, 0.281], ["Ni", "4e", 0.2337, 0, 0], ["Zn", "4h", 0, 0.187, 0.5], ["Zn", "4j", 0.5, 0, 0.126], ["Zn", "8l", 0, 0.2862, 0.083]], "relaxed_in": "r²SCAN", "starting_structure": "a calculated one from the Alexandria database"}, "values": {"mean_charges_e": {"Ba": 1.15, "Ni": -0.43, "Zn": -0.18}, "charges_of_unlike_sites_e": {"Zn1": -0.01, "Zn2": -0.39, "Zn3": -0.16}, "mean_basin_volumes_Å3": {"Ba": 30.1, "Ni": 12.9, "Zn": 20.5}}, "ground_state": {"method": "r²SCAN", "program": "our DFT code", "energy_above_hull_meV_per_atom": 115, "magnetic_order": "none"}, "run_times": {"this_property": ["Our DFT code, r²SCAN single point with Bader charges (12 atoms, 432 k-points): 25 s on 16 vCPUs (AMD EPYC)."]}}